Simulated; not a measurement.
{"formula": "YbGaGe", "space_group": "P6_3/mmc", "property": "orbital make-up of the electronic states", "method": {"name": "r²SCAN, with Löwdin's projections of the states", "program": "our DFT code", "known_error": "In our tests on 61 crystals, our DFT code and VASP agreed within 0.05 eV on a centre and 1 point on a share nine times in ten, but another choice of orbitals often changes a share by 10 to 60% of itself, and typically moves a centre by 0.1 eV, or by 0.3 for an early metal's d and 0.7 for a metal's p."}, "notes": ["Our DFT code projects the states on free atoms' orbitals, made orthogonal by Löwdin's method, and our own script averages over energy, so counts and shares are approximate.", "A shell's centre is the mean energy of the middle 80% of its filled states, over all its element's atoms, and its marks are the means around their 10% and 90% points. Its count includes its share of the bonds, so a formally empty shell has one too.", "Energies are from the Fermi level, and states are counted down to −12 eV, or −17 for Yb 5d, Ga 4s, Ga 4p, Ge 4s and Ge 4p. A shell may have gaps between its marks, so its centre is a mean and needn't be a level. Weight in a distant band can pull a mark far out, and the centre too.", "Densities of states are of both spins, and are converged to about 5%, except beside narrow peaks and in dips. Those at the Fermi level are averaged over about 0.1 eV, so beside a steep edge they take in its tail.", "The rest of the states lies in shells that aren't named, such as most elements' outer s, or in no orbital, as between the atoms. Most metals' empty p shells aren't projected on, so their neighbours' counts and shares take in part of that weight.", "The d shell of Yb is wide enough to take in part of the neighbours' states, so its weight in the filled states and at the Fermi level can be too high.", "These states are calculated without spin–orbit coupling, which would split Yb 4f.", "The remaining notes are on the crystal's structure and ground state.", "r²SCAN binds trivalent Yb too weakly, by about 0.6 eV for each Yb atom beyond its usual error, and divalent YbCl₂ by 0.4, in our tests against measurement. It also puts Yb's filled 4f levels too high, which narrows the gap of a compound of divalent Yb or closes it."], "caution": "The crystal's structure or ground state is in some doubt; see the notes after the results.", "structure": {"cell": {"a": 4.156, "c": 16.846}, "sites": [["Yb", "2a", 0, 0, 0], ["Yb", "2b", 0, 0, 0.25], ["Ga", "4f", "1/3", "2/3", 0.1495], ["Ge", "4f", "1/3", "2/3", 0.6096]], "relaxed_in": "r²SCAN", "starting_structure": "a calculated one from the Materials Project"}, "values": {"filled_shells": {"Yb 5d": {"electrons_per_atom": 1.8, "centre_eV": -4.04, "lower_mark_eV": -10.1, "upper_mark_eV": -0.6}, "Yb 4f": {"electrons_per_atom": 13.8, "centre_eV": -0.41, "lower_mark_eV": -0.6, "upper_mark_eV": -0.3}, "Ga 4s": {"electrons_per_atom": 0.9, "centre_eV": -7.42, "lower_mark_eV": -10.9, "upper_mark_eV": -3.5}, "Ga 4p": {"electrons_per_atom": 2.0, "centre_eV": -3.88, "lower_mark_eV": -9.5, "upper_mark_eV": -1.4}, "Ge 4s": {"electrons_per_atom": 1.2, "centre_eV": -9.25, "lower_mark_eV": -11.1, "upper_mark_eV": -4.6}, "Ge 4p": {"electrons_per_atom": 2.9, "centre_eV": -3.35, "lower_mark_eV": -7.1, "upper_mark_eV": -1.5}}, "states_at_the_fermi_level_per_eV_per_atom": 0.43, "mean_states_per_eV_per_atom_in_ranges_from_the_fermi_level": {"−1.5 to 0 eV": 3.24, "−0.3 to 0 eV": 2.63, "0 to 0.3 eV": 0.36, "0 to 1.5 eV": 0.4}, "shares_at_the_fermi_level_percent": {"Yb 4f": 38, "Yb 5d": 32, "Ga 4p": 15, "Ge 4p": 9, "Ga 4s": 3, "Ge 4s": 1, "the rest": 3}, "states_at_the_fermi_level_per_eV_per_atom_of_its_element": {"Yb 5d": 0.42, "Yb 4f": 0.49, "Ga 4s": 0.035, "Ga 4p": 0.19, "Ge 4s": 0.014, "Ge 4p": 0.11}}, "ground_state": {"method": "r²SCAN", "program": "our DFT code", "energy_above_hull_meV_per_atom": 0, "magnetic_order": "none"}, "notes_on_the_results": {"notes": ["Within 1.5 eV of the Fermi level the density of states, per eV and atom and averaged over about 0.1 eV, is highest (13.06) at −0.35 eV. It stays above half of that from −0.58 to −0.23 eV. Within 1.5 eV of the Fermi level it is lowest (0.18) at −1.10 eV.", "The remaining notes are on the crystal's structure and ground state.", "Learned potentials relaxed some other structures of this formula and put them higher, and DFT didn't calculate them, so one may still be lower.", "Spin–orbit coupling takes the ground state's density of states at the Fermi level from 0.43 to 1.04 per eV per atom. So large a change may come from a sharp peak, and is then unreliable."]}, "run_times": {"this_property": ["Our DFT code, r²SCAN single point with density of states (12 atoms, 300 k-points, 1,296-point k-mesh for the density of states): 27 s on 16 vCPUs (AMD EPYC)."]}}